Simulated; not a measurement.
{"formula": "YPd7Zn5", "space_group": "Imm2", "property": "relaxed structure and formation energy", "method": {"name": "r²SCAN", "program": "dft", "known_error": "On alloys and other crystals with few anions or none in our tests, it missed measured formation enthalpies by 0.05 eV per atom and volumes by 1.5% on average. Its competing phases and elements may have used any of our builds. Put on one zero, their energies agreed within 0.13 meV per atom in nine of ten, but about one magnetic run in fifty ended in another state."}, "notes": ["A learned potential took the relaxation's first steps, and DFT finished it. No distortion of lower symmetry was looked for, except any that an order of spins or orbitals brings, so the crystal may be unstable against one.", "The hull is built from a list of measured and predicted phases of these elements, in the same method. Most of those were relaxed by a learned potential and then loosely by DFT, which in a few left the potential's cell as it was.", "In our tests the cohesive energies of 22 transition metals missed by 0.4 eV per atom on average, and a compound carries its elements' errors in proportion.", "The states at the Fermi level are averaged over about 0.1 eV.", "A label such as Pd1 counts that element's sites, in the structure's order.", "The formation energy is relative to hcp Y (ferromagnetic in r²SCAN, unlike the real metal; the moments lower that metal by about 40 meV per Y atom), fcc Pd (ferromagnetic in r²SCAN, unlike the real metal; the moments lower that metal by about 10 meV per Pd atom) and hcp Zn.", "Our list of phases has no other structure of this formula, so none was compared."], "values": {"formation_energy_eV_per_atom": -0.591, "energy_above_hull_meV_per_atom": 86, "cohesive_energy_eV_per_atom": 3.68, "band_gap_eV": 0.0, "states_at_fermi_level_per_eV_per_atom": 0.3, "unenhanced_sommerfeld_coefficient_mJ_per_K2_per_mol_of_atoms": 0.71, "density_g_per_cm3": 9.68, "volume_Å3_per_atom": 15.31, "magnetic_order": "none", "dimensions_of_bonding": 3, "is_polar": true, "nearest_neighbours_Å": {"Pd–Zn": 2.53, "Zn–Zn": 2.57, "Y–Pd": 2.95}, "neighbours": {"Y": "10 Pd at 2.95 to 3.22 Å and 10 Zn (4 at 3.30, 2 at 3.32 and 4 at 3.42 Å)", "Pd1": "4 Zn at 2.69 Å, 9 Pd (5 at 2.75 to 2.87 and 4 at 3.25 Å) and 1 Y at 2.95 Å", "Pd2": "6 Zn (4 at 2.67 and 2 at 2.77 Å), 7 Pd (1 at 2.75, 2 at 2.96 and 4 at 3.25 Å) and 1 Y at 3.03 Å", "Pd3": "4 Zn at 2.54 Å, 6 Pd (2 at 2.72, 2 at 2.80 and 2 at 2.81 Å) and 2 Y at 3.22 Å [distorted icosahedron]", "Pd4": "5 Zn (2 at 2.53, 2 at 2.60 and 1 at 2.65 Å), 5 Pd at 2.72 to 2.96 Å and 2 Y at 3.17 Å", "Pd5": "5 Zn (2 at 2.64, 2 at 2.69 and 1 at 2.71 Å), 8 Pd (4 at 2.77 to 2.86 and 4 at 3.25 Å) and 1 Y at 3.00 Å", "Zn1": "4 Zn at 2.58 Å, 6 Pd (2 at 2.65, 2 at 2.71 and 2 at 2.77 Å) and 2 Y at 3.32 Å [distorted icosahedron]", "Zn2": "7 Pd at 2.53 to 2.69 Å, 3 Zn (1 at 2.57, 1 at 2.58 and 1 at 2.63 Å) and 2 Y at 3.30 and 3.42 Å [icosahedron]"}, "lowest_mixture_of_other_formulas": [{"formula": "PdZn", "space_group": "P4/mmm", "share_of_atoms": 0.701, "formation_energy_eV_per_atom": -0.596, "structure_is_from": "the Materials Project"}, {"formula": "Y6Pd13Zn4", "space_group": "Im-3m", "share_of_atoms": 0.197, "formation_energy_eV_per_atom": -0.859, "structure_is_by_analogy": true}, {"formula": "YPd3", "space_group": "Pm-3m", "share_of_atoms": 0.103, "formation_energy_eV_per_atom": -0.883, "structure_is_from": "the Materials Project"}], "energy_above_that_mixture_meV_per_atom": 86}, "structure": {"cell": {"a": 5.199, "b": 8.774, "c": 8.73}, "sites": [["Y", "2a", 0, 0, 0], ["Pd", "2a", 0, 0, 0.3384], ["Pd", "2a", 0, 0, 0.6529], ["Pd", "2b", 0, 0.5, 0.7168], ["Pd", "4d", 0, 0.2934, 0.4844], ["Pd", "4d", 0, 0.3422, 0.9958], ["Zn", "2b", 0, 0.5, 0.2625], ["Zn", "8e", 0.2472, 0.2516, 0.7403]], "relaxed_in": "r²SCAN", "before_relaxation": {"source": "a calculated one from the Alexandria database", "space_group": "Imm2", "cell": {"a": 5.247, "b": 8.87, "c": 8.837}, "sites": [["Y", "2a", 0, 0, 0], ["Pd", "2a", 0, 0, 0.3381], ["Pd", "2a", 0, 0, 0.6517], ["Pd", "2b", 0, 0.5, 0.7162], ["Pd", "4d", 0, 0.2949, 0.4837], ["Pd", "4d", 0, 0.342, 0.9945], ["Zn", "2b", 0, 0.5, 0.2616], ["Zn", "8e", 0.2473, 0.2518, 0.7394]]}}, "notes_on_the_results": {"notes": ["No lower state came from starting with parallel spins."]}, "run_times": {"relaxation_and_ground_state": ["The learned potential PET-MAD, first guess at the structure, which DFT may not use (13 atoms): 10 s on 4 vCPUs (Intel Xeon).", "r²SCAN single point, 4 runs (13 atoms): from 21 s (45 k-points, spin-polarised) to 67 s (160 k-points, spin-polarised, light settings) on 4 vCPUs (Intel Xeon), summing to 2.8 min.", "r²SCAN single point (13 atoms, 500 k-points): 27 s on 16 vCPUs (Intel Xeon).", "r²SCAN relaxation (13 atoms, 180 k-points, 5 steps): 10 s on 16 vCPUs (AMD EPYC).", "r²SCAN single point with band energies (13 atoms, 256 k-points, bands at 228 k-points): 37 s on 16 vCPUs (Intel Xeon).", "Together these used 32 vCPU-minutes."]}}